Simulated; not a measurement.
{"formula": "CuPt3O6", "space_group": "Cmmm", "property": "relaxed structure and formation energy", "method": {"name": "r²SCAN+U (U = 3 eV on Cu)", "program": "our DFT code", "known_error": "On oxides, oxysalts and halides of mono- and divalent Cu in our tests, each left out of the fit of its elements' energies, it missed measured formation enthalpies by 0.02 eV per atom on average. Its competing phases and elements may have used any of our builds. Put on one zero, their energies agreed within 0.13 meV per atom in nine of ten, but about one magnetic run in fifty ended in another state."}, "notes": ["A learned potential took the relaxation's first steps, and DFT finished it. No distortion of lower symmetry was looked for, except any that an order of spins or orbitals brings, so the crystal may be unstable against one.", "The values with spin–orbit coupling rest on a further run, with no atom moved and the spins started along c. All the others leave it out. In our tests on six compounds, our DFT code and VASP differed by 0.01 eV per atom on average in the coupling's effect on the formation energy.", "The hull is built from a list of measured and predicted phases of these elements, in the same method. Most of those were relaxed by a learned potential and then loosely by DFT, which in a few left the potential's cell as it was.", "The energies of the metals with a U, and of O₂, F₂ and Cl₂, each have a shift that is fitted to measured formation enthalpies.", "The states at the Fermi level are averaged over about 0.1 eV.", "A label such as Pt1 counts that element's sites, in the structure's order.", "The formation energy is relative to Cu's fitted energy, fcc Pt and O₂'s fitted energy.", "Our list of phases has no other structure of this formula, so none was compared.", "r²SCAN+U can choose the wrong magnetic order, or give one to a crystal that really has none."], "caution": "Some of these results are doubtful; see the notes after them.", "structure": {"cell": {"a": 7.158, "b": 9.975, "c": 3.132}, "sites": [["Cu", "2a", 0, 0, 0], ["Pt", "2b", 0.5, 0, 0], ["Pt", "4f", 0.25, 0.25, 0.5], ["O", "4j", 0, 0.1471, 0.5], ["O", "8p", 0.2072, 0.3715, 0]], "relaxed_in": "r²SCAN+U (U = 3 eV on Cu)", "before_relaxation": {"source": "a calculated one from the Open Quantum Materials Database", "space_group": "Cmmm", "cell": {"a": 7.19, "b": 10.038, "c": 3.156}, "sites": [["Cu", "2a", 0, 0, 0], ["Pt", "2b", 0.5, 0, 0], ["Pt", "4f", 0.25, 0.25, 0.5], ["O", "4j", 0, 0.1459, 0.5], ["O", "8p", 0.2079, 0.3721, 0]]}}, "values": {"formation_energy_eV_per_atom": -0.741, "energy_above_hull_meV_per_atom": 0, "band_gap_eV": 0.0, "states_at_fermi_level_per_eV_per_atom": 0.16, "unenhanced_sommerfeld_coefficient_mJ_per_K2_per_mol_of_atoms": 0.38, "density_g_per_cm3": 11.06, "volume_Å3_per_atom": 11.18, "magnetic_order": "ferromagnetic", "kind_of_order_is_decided_in_this_method": false, "formation_energy_with_spin_orbit_eV_per_atom": -0.754, "band_gap_with_spin_orbit_eV": 0.0, "states_at_fermi_level_with_spin_orbit_per_eV_per_atom": 0.17, "dimensions_of_bonding": 3, "is_polar": false, "nearest_neighbours_Å": {"Pt–O": 1.96, "Cu–O": 2.15}, "neighbours": {"Cu": "8 O (4 at 2.15 and 4 at 2.46 Å) [distorted CuO₈ cube]", "Pt1": "4 O at 1.96 Å [PtO₄ square, angles 82 to 98°]", "Pt2": "6 O (4 at 2.00 and 2 at 2.06 Å) [PtO₆ octahedron, angles 77 to 103°]", "O1": "2 Pt at 2.06 Å and 2 Cu at 2.15 Å", "O2": "3 Pt (1 at 1.96 and 2 at 2.00 Å) and 1 Cu at 2.46 Å"}, "shortest_distances_of_other_pairs_Å": {"Cu–Cu": 3.13, "Pt–Pt": 3.13, "Cu–Pt": 3.45}, "lowest_mixture_of_other_formulas": [{"formula": "PtO2", "space_group": "Pnnm", "share_of_atoms": 0.6, "formation_energy_eV_per_atom": -0.724, "structure_is_from": "the Materials Project"}, {"formula": "CuPtO2", "space_group": "Pmna", "share_of_atoms": 0.4, "formation_energy_eV_per_atom": -0.738, "structure_is_from": "the Materials Project"}], "energy_above_that_mixture_meV_per_atom": -12}, "notes_on_the_results": {"notes": ["Through its 8 O, Cu shares edges with 2 Cu and 10 Pt. Through its 4 O, Pt1 shares edges with 2 Cu, and corners with 8 Pt (Pt–O–Pt 121°). Through its 6 O, Pt2 shares edges with 4 Cu and 2 Pt, and corners with 6 Pt (Pt–O–Pt 120 to 121°).", "The relaxed crystal is itself among the listed phases, one from OQMD.", "The magnetic order is undecided, since the lowest states are too close to rank with confidence.", "Occupations of the d shells' natural orbitals, out of 1 for each spin, with U = 3 eV on Cu: Cu, majority 1.00 × 3, 0.99 × 2 and minority 1.00 × 2, 0.99 × 2, 0.41.", "The electrons with a U may settle in several states, and this is the lowest that a search found in this cell.", "It has no gap, as the valence and conduction bands overlap, by at least 0.46 eV.", "With spin–orbit coupling it has no gap, as the valence and conduction bands, of both spins together, overlap by at least 0.41 eV. Without it there is none, as they overlap by at least 0.46 eV. The two overlaps come from different k-points, so a change in them needn't all be the coupling's.", "The crystal comes out as a metal with its U, which suits insulators: a U favours moments, and an order of charges or orbitals that would open a gap can be missed."]}, "run_times": {"relaxation_and_ground_state": ["The learned potential PET-MAD, first guess at the structure, which DFT may not use (10 atoms): 11 s on 4 vCPUs (Intel Xeon).", "Our DFT code, r²SCAN+U single point, 13 runs (10 atoms): from 8 s (54 k-points, spin-polarised, light settings) to 22 s (256 k-points, spin-polarised, light settings) on 4 vCPUs (AMD EPYC), summing to 3.4 min.", "Our DFT code, r²SCAN+U single point, 12 runs (spin-polarised): from 11 s (20 atoms, 128 k-points, light settings) to 97 s (40 atoms, 192 k-points) on 16 vCPUs (AMD EPYC), summing to 5.8 min.", "Our DFT code, r²SCAN+U search for the lowest filling of the orbitals, 2 runs (10 atoms, 45 k-points, spin-polarised, light settings): 11 to 16 s each on 4 vCPUs (AMD EPYC).", "Our DFT code, r²SCAN+U relaxation, 3 runs (spin-polarised): from 14 s (10 atoms, 336 k-points, 5 steps) to 2.0 min (40 atoms, 192 k-points, 5 steps) on 16 vCPUs (AMD EPYC), summing to 3.0 min.", "Our DFT code, r²SCAN+U single point with band energies, 5 runs (10 atoms, 768 k-points, spin-polarised): from 10 s (bands at 11 k-points) to 47 s (bands at 1,035 k-points) on 16 vCPUs (AMD EPYC), summing to 1.7 min.", "Our DFT code, r²SCAN+U single point with density of states (10 atoms, 150 k-points, 1,200-point k-mesh for the density of states, spin-polarised): 13 s on 16 vCPUs (AMD EPYC).", "Our DFT code, r²SCAN+U+SOC single point with density of states (10 atoms, 150 k-points, 1,200-point k-mesh for the density of states): 30 s on 16 vCPUs (AMD EPYC).", "Our DFT code, r²SCAN+U+SOC single point with band energies (10 atoms, 150 k-points, bands at 20 k-points): 18 s on 16 vCPUs (AMD EPYC).", "Together these used 3.3 vCPU-hours."]}}